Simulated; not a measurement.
{"formula": "PtSnBi3", "space_group": "C2/m", "property": "Bader charges", "method": {"name": "r²SCAN+rVV10, with Bader's analysis of the density", "program": "our DFT code", "known_error": "In our tests on over 100 crystals, our DFT code's and VASP's mean charges of an element differed by 0.01 e in the median, and by about 0.3 e at most, in perchlorates, where our DFT code's match a calculation with all the electrons."}, "notes": ["Sites are numbered by element in the order of the structure's list, and are given only where an element's atoms differ by 0.05 e or more.", "A Bader charge is not an oxidation state: in a salt it's usually smaller, and in an alloy it also counts how the atoms share the space.", "Our own script averages the atoms' charges, and gives any maximum of the density on a bond between two like atoms of a non-metal or metalloid to those atoms.", "Electrons between the atoms, as in an electride, count as an atom's unless the density has a maximum there.", "The values leave out spin–orbit coupling."], "values": {"mean_charges_e": {"Pt": -1.08, "Sn": 0.46, "Bi": 0.21}, "charges_of_unlike_sites_e": {"Bi1": 0.06, "Bi2": 0.28}, "mean_basin_volumes_Å3": {"Pt": 24.4, "Sn": 26.3, "Bi": 30.8}}, "structure": {"cell": {"a": 10.541, "b": 8.575, "c": 6.986, "beta": 115.16}, "sites": [["Pt", "4i", 0.2058, 0, 0.0209], ["Sn", "4i", 0.0649, 0, 0.2614], ["Bi", "4i", 0.4819, 0, 0.7734], ["Bi", "8j", 0.1837, 0.2324, 0.7248]], "relaxed_in": "r²SCAN+rVV10", "starting_structure": "a calculated one from the Alexandria database"}, "ground_state": {"method": "r²SCAN+rVV10", "program": "our DFT code", "energy_above_hull_meV_per_atom": 153, "magnetic_order": "none"}, "notes_on_the_results": {"notes": ["The remaining notes are on the crystal's structure and ground state.", "Spin–orbit coupling takes the ground state's density of states at the Fermi level from 0.29 to 0.37 per eV per atom."]}, "run_times": {"this_property": ["Our DFT code, r²SCAN+rVV10 single point with Bader charges (10 atoms, 324 k-points): 23 s on 16 vCPUs (Intel Xeon)."]}}